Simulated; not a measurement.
{"material": "amorphous SiO₂/largely crystalline HfO₂ with an oxide layer of 75% Li and 25% Ta", "family": "dipole layers between amorphous silica and largely crystalline hafnia", "design": {"dopant": "Ta", "codopant": "Li", "share": 75}, "added_cations_1e14_per_cm2": {"Li": 5.44, "Ta": 1.81}, "method": "Learned potentials made this structure. NEP89 quenched the two films, and PET-MAD relaxed them, and then, with every mass set to 25 u, melted the middle of the stack at 5000 K, held it at 3200 K for 4.5 ps, cooled it to 1400 K in 9 ps and then to 100 K, and relaxed it. r²SCAN at 500 eV (PAW, Γ point, dipole correction) then relaxed it for up to 12 steps, towards 0.12 eV/Å. Atoms tagged 0 stayed where the potentials put them, and those tagged 2 moved as one body. The undoped stacks' and crystalline oxides' values were calculated beforehand in the DFT code, with the same PAW files. A threshold shift is the vacuum step of a blank, which is the same stack with a layer of HfO₂, less this stack's.", "check_against_measurements": "This method missed its check: for six elements, differences between mean shifts were 0.32 V off, where 0.25 was allowed and predicting no change gives 0.44. That supports a large change's direction, and not its size. The other quantities are unchecked. No measured shift was compared for Li.", "limits": "There is no silicon channel, gate metal or fixed charge, and the layer was put at the interface by hand. The potentials have no explicit long-range electrostatics. PET-MAD's energies favour large dipoles more than r²SCAN's do, so it probably exaggerates differences between layers. The slab's free faces can set its gap. The melt's height is fixed by an assumed volume for each oxide, which the added thickness mostly repeats.", "note": "This is one small glass. Its step scatters from glass to glass by 0.6 to 1.2 V, depending on the layer, so only the mean of many is a prediction. A state's shares are as the DFT code divides it among the atoms, and another division would give other shares.", "zero_of_the_shifts": "The blank only adds HfO₂ to HfO₂, which should shift nothing, yet its vacuum step lies 0.26 ± 0.05 V from that of the stack with no layer, for an unknown cause. So the zero of these shifts is unsure by about that much, and those from the blank were mostly more negative than the measured ones.", "threshold_shift_of_all_cells_V": {"mean": -0.899, "standard_error": 0.077, "cells": 127, "mean_from_the_stack_with_no_layer": -0.644}, "r2SCAN": {"vacuum_step_hafnia_less_silica_eV": -1.745, "slab_gap_eV": 3.96, "highest_filled_state_shares": {"O": 0.95, "Si": 0.03, "Hf": 0.01, "Li": 0.01, "Ta": 0.0}, "lowest_empty_state_shares": {"O": 0.35, "Si": 0.01, "Hf": 0.11, "Li": 0.0, "Ta": 0.53}, "threshold_shift_V": 0.769, "largest_force_left_eV_per_angstrom": 0.09, "dopants": {"Li": {"effective_coordination_number": 3.67, "oxygen_bond_angstrom": 2.028, "share_of_its_oxygens_on_Si": 0.75, "share_of_its_oxygens_on_Hf": 0.44}, "Ta": {"effective_coordination_number": 5.3, "oxygen_bond_angstrom": 1.953, "share_of_its_oxygens_on_Si": 0.3, "share_of_its_oxygens_on_Hf": 0.7}}, "Si_O_Si_bridges": 44, "oxygens_on_one_Si": 9, "O_O_bonds": 0}, "structure_from_the_learned_potentials": {"cell_angstrom": [10.5, 10.5, 28.0], "elements": "O O O O O O Si O Si Si Si O O O O O Si Si Si O O O O O O Si Si Si O O O Si O O O O Si O O O O Si O O O O Si Si O O Si Si O O Si O O O O O Si Si Si Si O O O Si O O O Si O O Hf O O Hf O Hf O O O Hf O Hf O O O O Hf O Hf Hf Hf Hf O O O O O O Hf O O O Hf O Hf O O O O Hf O O Hf Hf O O O Hf O O Hf O Hf O O O Hf Hf O O O Hf Hf O O O O Hf O O Li O Li O Ta Ta O O Li O Li Li O Li O O", "tags": "1011100110110100010100100110001000010111100100001000111100111110010101012111221222212211122121112112112221111211222212122112211221112212211122211111111111111111", "positions_angstrom": [[7.838, 2.555, 10.045], [5.072, 6.774, 6.649], [5.823, 8.354, 10.867], [7.876, 4.291, 11.773], [1.599, 8.166, 11.944], [7.881, 7.636, 6.312], [1.552, 8.604, 6.655], [4.663, 9.622, 13.005], [4.26, 5.287, 9.932], [4.148, 9.952, 6.487], [8.377, 10.392, 11.602], [4.188, 3.773, 10.5], [2.979, 3.093, 6.557], [3.69, 2.492, 12.756], [3.766, 5.393, 8.379], [9.77, 1.144, 8.744], [4.413, 2.364, 6.788], [5.911, 8.848, 12.413], [8.202, 1.289, 9.148], [5.764, 5.825, 9.959], [1.189, 4.68, 8.138], [5.832, 3.13, 6.48], [1.202, 0.085, 12.729], [2.469, 7.542, 7.519], [9.342, 5.638, 5.591], [1.938, 6.666, 11.413], [1.249, 0.209, 14.39], [9.357, 4.074, 6.038], [6.7, 7.83, 8.504], [0.802, 9.751, 7.518], [1.139, 6.576, 10.02], [0.252, 5.694, 8.999], [4.373, 0.968, 5.94], [9.897, 6.681, 7.999], [2.63, 5.498, 6.056], [8.01, 6.793, 10.632], [3.447, 0.871, 8.941], [7.129, 9.976, 12.54], [0.834, 9.914, 10.129], [6.004, 2.117, 11.652], [9.612, 6.045, 12.537], [7.42, 2.819, 6.76], [1.883, 1.278, 8.758], [0.098, 1.23, 14.956], [0.444, 3.66, 5.95], [4.423, 2.023, 8.376], [1.805, 4.212, 6.682], [0.62, 0.262, 8.758], [7.428, 5.316, 14.892], [3.784, 10.035, 8.08], [9.432, 7.019, 6.459], [6.34, 7.835, 6.926], [2.766, 0.521, 14.689], [9.761, 4.938, 10.043], [6.583, 7.222, 9.996], [3.449, 6.241, 11.006], [8.34, 2.939, 5.352], [7.462, 1.465, 7.693], [0.051, 4.299, 14.47], [3.806, 1.034, 10.552], [4.425, 2.386, 11.342], [8.786, 5.499, 11.225], [0.239, 5.693, 13.643], [3.541, 6.37, 7.104], [8.438, 3.956, 7.436], [7.919, 10.423, 10.027], [2.795, 9.296, 5.782], [7.587, 2.667, 11.738], [5.598, 9.187, 6.362], [9.574, 9.334, 11.901], [0.24, 7.899, 5.915], [0.671, 9.472, 11.662], [7.698, 3.034, 20.63], [3.806, 9.948, 17.089], [2.411, 6.46, 18.471], [0.532, 3.117, 17.068], [7.697, 10.035, 20.631], [3.859, 1.281, 21.127], [3.399, 2.77, 16.963], [1.194, 6.53, 22.222], [7.741, 1.283, 22.587], [10.226, 6.532, 20.828], [10.225, 3.031, 20.83], [7.562, 2.986, 18.483], [2.488, 4.78, 22.598], [1.194, 3.03, 22.223], [8.526, 8.135, 15.258], [3.558, 8.29, 19.051], [8.918, 1.348, 18.847], [7.741, 4.782, 22.585], [6.448, 3.029, 22.217], [1.27, 8.227, 17.666], [9.111, 4.781, 21.115], [2.089, 3.024, 18.502], [4.252, 4.628, 16.767], [7.701, 10.01, 18.516], [0.048, 1.28, 22.643], [8.495, 4.762, 18.944], [9.638, 6.566, 17.168], [5.302, 1.279, 22.648], [3.532, 1.239, 18.999], [6.038, 3.74, 17.345], [1.194, 10.029, 22.223], [0.047, 4.781, 22.644], [2.448, 6.534, 20.641], [1.011, 4.98, 18.6], [0.346, 5.027, 16.476], [9.373, 9.902, 16.986], [6.734, 3.41, 15.195], [10.224, 10.03, 20.832], [0.804, 9.273, 15.062], [6.353, 10.027, 17.044], [4.972, 10.03, 20.835], [6.448, 6.529, 22.216], [2.489, 1.283, 22.6], [5.301, 8.279, 22.648], [5.18, 8.287, 17.453], [9.111, 1.28, 21.115], [5.539, 1.704, 15.428], [2.446, 3.035, 20.64], [7.699, 6.534, 20.63], [8.003, 6.719, 18.529], [1.626, 5.687, 12.713], [2.489, 8.282, 22.597], [3.861, 8.28, 21.126], [1.095, 0.975, 18.148], [9.993, 1.408, 16.908], [5.301, 4.78, 22.648], [7.74, 8.282, 22.585], [7.475, 2.663, 13.552], [2.372, 9.96, 18.508], [4.961, 1.156, 17.275], [0.047, 8.279, 22.645], [4.972, 3.03, 20.835], [6.493, 7.526, 13.189], [6.448, 10.029, 22.217], [9.112, 8.28, 21.115], [6.357, 1.353, 18.719], [6.766, 6.777, 16.992], [9.021, 8.381, 19.03], [4.973, 6.529, 20.834], [3.859, 4.78, 21.127], [2.446, 10.036, 20.641], [4.177, 6.53, 17.435], [6.15, 0.978, 13.524], [0.323, 6.707, 14.936], [4.071, 9.484, 14.771], [2.266, 5.389, 16.46], [10.218, 8.28, 16.239], [6.963, 7.126, 14.993], [8.323, 2.64, 16.558], [8.782, 1.422, 12.014], [3.756, 2.099, 14.638], [4.855, 4.336, 14.908], [9.585, 2.511, 13.828], [3.28, 0.39, 12.668], [5.311, 8.042, 15.429], [3.637, 4.35, 13.317], [6.529, 8.315, 18.941], [3.524, 4.612, 18.93]]}, "structure_after_r2SCAN": {"cell_angstrom": [10.5, 10.5, 28.0], "elements": "O O O O O O Si O Si Si Si O O O O O Si Si Si O O O O O O Si Si Si O O O Si O O O O Si O O O O Si O O O O Si Si O O Si Si O O Si O O O O O Si Si Si Si O O O Si O O O Si O O Hf O O Hf O Hf O O O Hf O Hf O O O O Hf O Hf Hf Hf Hf O O O O O O Hf O O O Hf O Hf O O O O Hf O O Hf Hf O O O Hf O O Hf O Hf O O O Hf Hf O O O Hf Hf O O O O Hf O O Li O Li O Ta Ta O O Li O Li Li O Li O O", "tags": "1011100110110100010100100110001000010111100100001000111100111110010101012111221222212211122121112112112221111211222212122112211221112212211122211111111111111111", "positions_angstrom": [[7.819, 2.556, 10.022], [5.072, 6.774, 6.649], [5.75, 8.391, 10.771], [7.837, 4.276, 11.734], [1.556, 8.136, 11.951], [7.881, 7.636, 6.312], [1.552, 8.604, 6.655], [4.606, 9.672, 12.922], [4.234, 5.287, 9.935], [4.148, 9.952, 6.487], [8.34, 10.368, 11.573], [4.12, 3.776, 10.486], [2.979, 3.093, 6.557], [3.6, 2.455, 12.7], [3.766, 5.393, 8.379], [9.77, 1.144, 8.744], [4.413, 2.364, 6.788], [5.83, 8.864, 12.322], [8.202, 1.289, 9.148], [5.74, 5.819, 9.972], [1.189, 4.68, 8.138], [5.832, 3.13, 6.48], [1.127, 0.073, 12.644], [2.469, 7.542, 7.519], [9.342, 5.638, 5.591], [1.914, 6.647, 11.408], [1.115, 0.142, 14.303], [9.357, 4.074, 6.038], [6.7, 7.83, 8.504], [0.802, 9.751, 7.518], [1.129, 6.576, 10.012], [0.252, 5.694, 8.999], [4.373, 0.968, 5.94], [9.897, 6.681, 7.999], [2.63, 5.498, 6.056], [7.97, 6.796, 10.608], [3.447, 0.871, 8.941], [7.079, 9.944, 12.491], [0.821, 9.866, 10.094], [5.944, 2.109, 11.564], [9.576, 6.042, 12.451], [7.42, 2.819, 6.76], [1.883, 1.278, 8.758], [-0.066, 1.139, 14.832], [0.444, 3.66, 5.95], [4.423, 2.023, 8.376], [1.805, 4.212, 6.682], [0.62, 0.262, 8.758], [7.257, 5.218, 14.698], [3.784, 10.035, 8.08], [9.432, 7.019, 6.459], [6.34, 7.835, 6.926], [2.624, 0.466, 14.637], [9.737, 4.924, 10.006], [6.544, 7.221, 9.982], [3.431, 6.243, 11.011], [8.34, 2.939, 5.352], [7.462, 1.465, 7.693], [-0.073, 4.205, 14.325], [3.775, 1.007, 10.543], [4.37, 2.377, 11.305], [8.734, 5.476, 11.167], [0.166, 5.612, 13.551], [3.541, 6.37, 7.104], [8.438, 3.956, 7.436], [7.895, 10.415, 9.997], [2.795, 9.296, 5.782], [7.528, 2.647, 11.698], [5.598, 9.187, 6.362], [9.521, 9.288, 11.857], [0.24, 7.899, 5.915], [0.615, 9.424, 11.616], [7.452, 2.888, 20.442], [3.592, 9.789, 16.905], [2.201, 6.325, 18.296], [0.335, 2.979, 16.919], [7.451, 9.889, 20.443], [3.613, 1.134, 20.939], [3.219, 2.639, 16.782], [0.948, 6.383, 22.034], [7.495, 1.136, 22.399], [9.98, 6.385, 20.64], [9.979, 2.885, 20.642], [7.338, 2.855, 18.316], [2.242, 4.634, 22.41], [0.948, 2.883, 22.035], [8.35, 8.012, 15.09], [3.332, 8.152, 18.87], [8.691, 1.205, 18.677], [7.495, 4.636, 22.397], [6.202, 2.883, 22.029], [1.053, 8.098, 17.498], [8.865, 4.634, 20.927], [1.89, 2.875, 18.31], [4.064, 4.507, 16.612], [7.478, 9.87, 18.32], [-0.198, 1.134, 22.455], [8.295, 4.619, 18.766], [9.419, 6.447, 16.999], [5.056, 1.133, 22.46], [3.312, 1.092, 18.807], [5.861, 3.688, 17.209], [0.948, 9.883, 22.035], [-0.199, 4.635, 22.456], [2.202, 6.387, 20.453], [0.786, 4.862, 18.434], [0.14, 4.894, 16.359], [9.161, 9.78, 16.811], [6.578, 3.323, 15.075], [9.978, 9.883, 20.644], [0.64, 9.193, 14.921], [6.147, 9.882, 16.84], [4.726, 9.884, 20.647], [6.202, 6.382, 22.028], [2.243, 1.137, 22.412], [5.055, 8.132, 22.46], [4.964, 8.145, 17.264], [8.865, 1.134, 20.927], [5.38, 1.621, 15.285], [2.2, 2.888, 20.452], [7.453, 6.388, 20.442], [7.796, 6.573, 18.343], [1.586, 5.626, 12.671], [2.243, 8.136, 22.409], [3.614, 8.133, 20.938], [0.88, 0.825, 17.97], [9.781, 1.282, 16.763], [5.055, 4.633, 22.46], [7.494, 8.135, 22.397], [7.372, 2.598, 13.467], [2.156, 9.816, 18.325], [4.735, 0.999, 17.077], [-0.199, 8.132, 22.457], [4.726, 2.884, 20.647], [6.349, 7.49, 13.042], [6.202, 9.882, 22.029], [8.866, 8.134, 20.927], [6.131, 1.215, 18.508], [6.563, 6.65, 16.81], [8.798, 8.239, 18.844], [4.727, 6.383, 20.646], [3.613, 4.633, 20.939], [2.2, 9.89, 20.453], [3.972, 6.394, 17.281], [5.984, 0.88, 13.446], [0.214, 6.616, 14.846], [3.891, 9.37, 14.625], [2.066, 5.233, 16.325], [10.037, 8.166, 16.071], [6.779, 7.013, 14.828], [8.135, 2.55, 16.412], [8.746, 1.396, 11.976], [3.586, 2.072, 14.554], [4.691, 4.258, 14.769], [9.51, 2.433, 13.68], [3.176, 0.409, 12.587], [5.087, 7.888, 15.248], [3.487, 4.322, 13.196], [6.309, 8.181, 18.753], [3.3, 4.47, 18.76]]}, "run_times": ["melt and quench of 2 cells with the learned potential PET-MAD, 64 runs (160 atoms): 2,686 to 5,239 s each on 4 vCPUs (AMD EPYC, Intel Xeon).", "r²SCAN relaxation, 127 runs (160 atoms): 99 to 911 s each on 16 vCPUs (AMD EPYC, Intel Xeon).", "HSE06 single point, 3 runs (160 atoms): 622 to 738 s each on 16 vCPUs (Intel Xeon)."]}